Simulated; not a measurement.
{"formula": "CuGeF5", "space_group": "Immm", "property": "refractive index and optical absorption", "method": {"name": "r²SCAN by independent particles, moved to HSE06's gap, without excitons, local fields, phonons or spin–orbit coupling", "program": "dft", "known_error": "In our tests on 54 crystals with direct gaps over 1.2 eV, it missed the refractive index measured below the gap by 3% on average, while Abbe numbers were about a quarter too high, and absorption near the edge was often only half the measured."}, "notes": ["The onsets share the error of HSE06's gap. In our tests on 80 compounds of Cu or Ag, HSE06 missed the measured gap by 0.35 eV on average, and was usually too narrow.", "Coordinates of k are in the reciprocal axes of the conventional cell.", "The remaining notes are on the crystal's structure and ground state.", "r²SCAN puts Cu's and Ag's filled d levels too high, so such a compound's gap is typically 1 to 2 eV too narrow, and can close."], "caution": "Some of these results are doubtful; see the notes after them.", "structure": {"cell": {"a": 3.782, "b": 6.411, "c": 7.556}, "sites": [["Cu", "2a", 0, 0, 0], ["Ge", "2c", 0.5, 0.5, 0], ["F", "2d", 0.5, 0, 0.5], ["F", "4h", 0, 0.2775, 0.5], ["F", "4i", 0, 0, 0.264]], "relaxed_in": "r²SCAN", "starting_structure": "a calculated one from the Alexandria database"}, "values": {"refractive_index_at_long_wavelengths": 1.88, "electronic_permittivity": 3.52, "refractive_index_at_589_nm": 1.51, "refractive_index_at_589_nm_by_polarisation": {"along a": 1.32, "along b": 1.35, "along c": 1.86}, "birefringence_at_long_wavelengths": 0.202, "birefringence_at_589_nm": 0.543, "abbe_number": null, "onset_of_direct_absorption_at_1_per_μm_eV": 1.56, "onset_above_band_gap_eV": 0.01, "onset_of_direct_absorption_at_10_per_μm_eV": 1.56, "direct_absorption_at_589_nm_per_μm": 9.6, "efficiency_of_an_ideal_solar_cell_0.5_μm_thick_by_direct_absorption_percent": 30.9}, "ground_state": {"method": "r²SCAN", "program": "dft", "energy_above_hull_meV_per_atom": 90, "magnetic_order": "none"}, "notes_on_the_results": {"notes": ["Every transition is moved up by 1.40 eV, which makes the least direct gap 1.56 eV, as in HSE06. That is also its band gap, to within 0.02 eV.", "The transition across r²SCAN's least direct gap, at a point near k = (0.03, 0.12, 0), is weak: its Kane energy 2|p|²/m is 0.11 eV, as a mean over polarisations (0.04 along a, 0.29 along b and 0.00 along c). No transition at that point up to 3.0 eV higher has a mean Kane energy of 1 eV. But absorption is strong just above that gap, so the transition across the least direct gap doesn't describe the edge.", "Up to 9 eV, the mean ε₂, smoothed, has peaks of 4.8 at 1.6 eV, 1.5 at 3.2 eV and 0.43 at 5.7 eV.", "Light of 589 nm lies above the direct gap, so the index there is the real part of a complex one, which we haven't tested and which can change fast with the wavelength. The mean index rises by 0.1279 from 656 to 486 nm, for an Abbe number of 4.0, which doesn't count, since the crystal absorbs at or near those wavelengths.", "Sunlight (AM1.5G) offers 27.6 mA/cm² above the band gap of 1.54 eV, of which a film 500 nm thick on a mirror, with no reflection at its front, absorbs 27.0. With only the radiative loss of a perfect absorber with that gap, a film's efficiency would be 30.9%. That is as uncertain as the absorption near the edge.", "The shift exceeds the gap that it corrects, so the strength of the absorption near the edge is uncertain."]}, "run_times": {"this_property": ["HSE06 single point with band energies (7 atoms, 256 k-points, bands at 4 k-points): 29 s on 16 vCPUs (AMD EPYC).", "r²SCAN single point with independent-particle optics, 2 runs (7 atoms, 720 k-points): 12 s (1 k-point for the optics, 9 empty bands) and 12 min (21 empty bands) on 4 vCPUs (AMD EPYC).", "Together these used 57 vCPU-minutes."]}}